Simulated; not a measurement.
{"series": "one dangling bond's passivants (at H164, a dangling bond on N, backed by two Ga and one Al) in a stack of Si₃N₄ on the polar faces of Al₀.₂₅Ga₀.₇₅N, by the passivant", "what_changes": "the passivant", "about": "These values are gathered from the members' own records, and the series may have further members that aren't given here. A pair of members is compared in the methods that have both. The methods disagree on it if two put it in opposite orders, each by more than any stated margin, and it's otherwise too close to tell if one is within that margin. Signs are counted likewise. A percentage is null where the mean size is within the margin. Agreement between methods doesn't show that they're right.", "quantities": [{"quantity": "the binding energy against the free atoms or radicals, in eV, with the Fermi level at mid-gap in Al₀.₂₅Ga₀.₇₅N", "methods_and_checks": ["Plane-wave PAW DFT, with waves that fade out about a cutoff of 510 eV and end at 561, the one k-point (¼, ¼, ¼) and 0.01 eV of Gaussian smearing. The meta-GGA r²SCAN and the screened hybrid HSE06 each relaxed all the atoms, at a fixed lattice. The learned potential PET-MAD proposed the forms. Each defect is in its lowest held charge, and a group such as OH is whole unless a note says otherwise. A layer's band edges are calculated apart, in the same functional on a k-mesh, and lined up by the potential at its inner atoms. They are the bulk material's, and lack a thin layer's confinement, though a monolayer's are those of the lone sheet. A crystal's have r²SCAN's shift from spin–orbit coupling, which nothing else has, and a glass's lie in the tails of its bands. Against 10 measured activation energies of H₂'s reaction with dangling bonds and of the H's loss, with zero-point terms, HSE06 was 0.35 eV off on average (16% of their size). That missed our marks, but beat predicting no change between like cases. The others' mean misses were: HISS 0.36 eV (17%), r²SCAN 0.39 eV (18%). At the Si and Ge of a channel, its barriers counted from H₂ in the gas were on average 0.33 eV too low (21%), and its energies to free an H atom 0.48 eV too high (18%). Some of the measured barriers count from H₂ dissolved in the oxide, which could move that first error by 0.1 eV (6%) either way. Those are all in Si, SiGe, SiC or SiO₂, and no other material's, passivant's or step's energy was checked. r²SCAN's anharmonic X–H stretches were on average 2.6% from 12 measured ones, some of them on free surfaces. That failed our check, as it did no better between like cases than predicting no change. Against 10 measured levels of dangling bonds at Si and SiC under SiO₂, HSE06 was 0.58 eV off on average (28% of the gap). That failed our check, as it did no better between like cases than predicting no change. On Si its +1/0 levels were on average 0.31 eV too low (28%), and its 0/−1 levels 0.13 eV too high (12%). On SiC those of a C adatom over a second-layer C, which may not be the measured centre, were 2.01 eV too high (62%). On the hollow site, which was tried afterwards, its +1/0 level was 0.43 eV too low (13%), and its 0/−1 level 0.92 eV too high (28%). Against 46 measured levels of main-group defects in bulk crystals, placed in the middle of such stacks' channels, HSE06 gave a value for 43, and was 0.13 eV off on average (7% of the gap). That missed our marks, but beat predicting no change between like cases. Against 24 measured levels of transition metals placed likewise, HSE06 was 0.18 eV off on average (13% of the gap). That passed our check. Against 9 measured levels in insulators, which are less surely assigned, HSE06 gave a value for 7, and was 0.54 eV off on average (8% of the insulator's calculated gap), mostly too low. That missed our marks, but beat predicting no change between like cases. Against 36 measured valence offsets at insulators, HSE06 was 0.73 eV off on average (36% of their size), mostly too low. That missed our marks, but beat predicting no change between like cases. HSE06's isotropic hyperfine couplings were a median of 22% from 9 measured ones. That missed our marks, but beat predicting no change between like cases. For Si₃N₄ on the polar faces of Al₀.₂₅Ga₀.₇₅N, the HSE06 barrier for holes from Al₀.₂₅Ga₀.₇₅N into amorphous Si₃N₄, at its (0001) face, is 0.83 eV (19% of the latter layer's calculated gap) under one laboratory's measurement. For Si₃N₄ on the polar faces of Al₀.₂₅Ga₀.₇₅N, the HSE06 barrier for electrons from Al₀.₂₅Ga₀.₇₅N into amorphous Si₃N₄, at its (0001) face, is 0.70 eV (94%) over one laboratory's measurement. At the nitride's K centre (a dangling bond on Si with three N behind it), HSE06 had the neutral's spin on that Si, as measured, at 6 of 6 sites, and the measured negative U at 2 of 6 sites (with no value at 1). The mean of its two levels was 1.22 eV too low (27% of the gap). This is no independent check. "], "members": [{"member": "F", "note": "At mid-gap HSE06 has the charge −1 when bare, and −1 with the passivant. The stack was built round an H atom at this site, so a larger passivant may have less room than one that was there as the insulator grew. In HSE06's charge −1 the passivant has left the defect's own atoms, and bonds to Al22. In HSE06's charge −2 the passivant has left the defect's own atoms, and bonds to Al22 and Si216. With the passivant: In HSE06's charge −1 and −2 every held start rebonded, so that the defect left the site at which it was made, or spread into the glass. A level to a charge that stayed includes that rearrangement, which needn't be undone when the carrier returns. With the passivant: In r²SCAN charge 0 lies 0.73 eV lower, by its relaxation alone, once the defect has moved to a site nearby, which isn't counted here.", "HSE06": 2.88, "HISS": 3.0, "r²SCAN": 3.34}, {"member": "H", "note": "At mid-gap HSE06 has the charge −1 when bare, and 0 with the passivant.", "HSE06": 4.6, "HISS": 4.64, "r²SCAN": 4.44}], "agreement": {"margin": 0.05, "all methods": {"on_each_member's_sign": {"agree": 2, "disagree": 0}, "on_each_pair's_order": {"agree": 1, "disagree": 0}}, "HISS against HSE06": {"on_each_member's_sign": {"agree": 2, "disagree": 0}, "on_each_pair's_order": {"agree": 1, "disagree": 0}, "mean_difference": 0.08, "mean_absolute_difference_as_percent_of_the_mean_size": 2.1, "mean_absolute_difference_in_changes_between_members_as_percent_of_their_mean_size": 4.7}, "r²SCAN against HSE06": {"on_each_member's_sign": {"agree": 2, "disagree": 0}, "on_each_pair's_order": {"agree": 1, "disagree": 0}, "mean_difference": 0.15, "mean_absolute_difference_as_percent_of_the_mean_size": 8.3, "mean_absolute_difference_in_changes_between_members_as_percent_of_their_mean_size": 36.0}}}, {"quantity": "the energy that passivation takes up, in eV, with atoms exchanged with their elements and the Fermi level at mid-gap in Al₀.₂₅Ga₀.₇₅N"}]}